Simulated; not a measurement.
{"formula": "Ca2InSbN", "space_group": "P4/mmm", "property": "electric field gradients and quadrupole couplings", "method": {"name": "r²SCAN", "program": "dft", "known_error": "In our tests on 74 crystals, 83 quadrupole couplings of various elements lay typically 10% from the measured ones, and within 25% four times in five, though small ones can be far off."}, "notes": ["The gradients are for atoms at rest. Vzz is the tensor's principal value of largest size. A coupling is the size of eQVzz/h, for the isotope's tabulated quadrupole moment Q (Stone, IAEA, INDC(NDS)-0833, 2021).", "Spin–orbit coupling is left out, which can move the gradients at and beside In and Sb. In our tests it moved some heavy elements' by next to nothing, and Bi's in Bi₂Se₃ by over half."], "caution": "Some of these results are doubtful; see the notes after them.", "values": {"sites": {"Ca": {"Vzz_1e21_V_per_m2": -7.53, "asymmetry": 0.02, "isotope": "43Ca", "quadrupole_coupling_size_MHz": 7.43, "highest_NQR_line_MHz": 1.59}, "In": {"Vzz_1e21_V_per_m2": -16.4, "asymmetry": 0.0, "isotope": "115In", "quadrupole_coupling_size_MHz": 307, "highest_NQR_line_MHz": 51.2}, "Sb": {"Vzz_1e21_V_per_m2": -16.2, "asymmetry": 0.0, "Vzz_axis": "along c", "isotope": "121Sb", "quadrupole_coupling_size_MHz": 213, "highest_NQR_line_MHz": 63.9}, "N": {"Vzz_1e21_V_per_m2": 8.66, "asymmetry": 0.0, "isotope": "14N", "quadrupole_coupling_size_MHz": 4.28, "highest_NQR_line_MHz": 3.21}}}, "structure": {"cell": {"a": 4.903, "c": 4.619}, "sites": [["Ca", "2e", 0, 0.5, 0.5], ["In", "1a", 0, 0, 0], ["Sb", "1c", 0.5, 0.5, 0], ["N", "1b", 0, 0, 0.5]], "relaxed_in": "r²SCAN", "starting_structure": "a calculated one from the Alexandria database"}, "ground_state": {"method": "r²SCAN", "program": "dft", "energy_above_hull_meV_per_atom": 99, "magnetic_order": "none"}, "notes_on_the_results": {"notes": ["By Löwdin's projections, Sb's p orbital along the axis of Vzz holds 1.44 electrons, and the two across it 1.25 each on average. These counts move charge from anions to cations, so they compare only between sites with like neighbours, and to about 0.03 electron. In our tests an imbalance of under 0.2 electron followed the gradient poorly.", "At Ca, In and N, a coarser mesh of k-points may change the gradient by up to a quarter, or by 0.04 × 10²¹ V/m² where it is small."]}, "run_times": {"this_property": ["r²SCAN single point with electric field gradients, 2 runs (5 atoms): 11 s (1,620 k-points) and 22 s (3,528 k-points) on 4 vCPUs (AMD EPYC).", "r²SCAN single point (5 atoms, 768 k-points): 10 s on 4 vCPUs (AMD EPYC).", "Together these used 2.9 vCPU-minutes."]}}